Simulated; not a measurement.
{"formula": "K2CdHBr5", "space_group": "Cmc2_1", "property": "effective masses", "method": {"name": "r²SCAN+rVV10 without spin–orbit coupling or phonons, as the bare bands' conductivity masses, averaged over each edge's carriers at 300 K", "program": "The DFT code and BoltzTraP2 26.3.1", "known_error": "We have no test on bands as narrow as its holes', whose masses depend strongly on the functional, and whose real carriers often hop as small polarons, while in our tests the electrons' masses of 12 semiconductors were 8% off HSE06's."}, "notes": ["A carrier's mass is the harmonic mean over directions.", "The distance to the next band is the least at one k-point, among the states within 0.1 eV of the edge.", "Values are capped at 50 mₑ. A heavier mass is only rough, and the interpolation's noise can make it far too light.", "The remaining notes are on the crystal's structure and ground state.", "The gap of a halide in r²SCAN+rVV10 is typically 25 to 35% too narrow, by our tests."], "structure": {"cell": {"a": 4.299, "b": 18.304, "c": 12.833}, "sites": [["K", "4a", 0, 0.1237, 0], ["K", "4a", 0, 0.1371, 0.3539], ["Cd", "4a", 0, 0.1812, 0.672], ["H", "4a", 0, 0.478, 0.3027], ["Br", "4a", 0, 0.0356, 0.6638], ["Br", "4a", 0, 0.306, 0.0263], ["Br", "4a", 0, 0.3136, 0.3209], ["Br", "4a", 0, 0.3322, 0.6752], ["Br", "4a", 0, 0.4946, 0.9088]], "relaxed_in": "r²SCAN+rVV10", "starting_structure": "a calculated one from the Alexandria database"}, "values": {"electron_mass_mₑ": 0.41, "electron_masses_by_direction_mₑ": {"along a": 0.35, "along b": 0.38, "along c": 0.52}, "electron_density_of_states_mass_mₑ": 0.4, "effective_density_of_conduction_states_at_300_K_per_cm3": 6.4e+18, "conduction_bottom_at": "Γ", "distance_to_the_next_conduction_band_eV": 0.5, "hole_mass_mₑ": 3.0, "hole_masses_by_direction_mₑ": {"along a": 1.1, "along c": 11, "along b": "over 50"}, "hole_density_of_states_mass_mₑ": 4.4, "effective_density_of_valence_states_at_300_K_per_cm3": 2.3e+20, "valence_top_at": "Γ", "distance_to_the_next_valence_band_eV": 0.0}, "ground_state": {"method": "r²SCAN+rVV10", "program": "dft", "energy_above_hull_meV_per_atom": 35, "magnetic_order": "none"}, "notes_on_the_results": {"notes": ["Holes, whose edge lies at Γ: 1.13 mₑ along a, 10.7 along c and 110 along b, with a harmonic mean of 3.04. Their density-of-states mass, with all bands and valleys, is 4.36 mₑ. At the edge's own wavevector, the next band lies 0.08 eV lower. Among the states within 0.1 eV of the edge, that vertical distance falls to zero."]}, "run_times": {"this_property": ["r²SCAN+rVV10 single point with band energies, 6 runs (18 atoms, 20 k-points): from 8 s (bands at 18 k-points) to 75 s (bands at 320 k-points) on 16 vCPUs, summing to 3.6 min.", "BoltzTraP2, band interpolation and Boltzmann transport (18 atoms, 8 bands, 218 irreducible k-points): 9 s on 4 vCPUs (AMD EPYC).", "Together these used 58 vCPU-minutes."]}}